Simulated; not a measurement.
{"formula": "Nd3MnAlS7", "space_group": "P6_3", "property": "effective masses", "method": {"name": "r²SCAN without spin–orbit coupling or phonons, as the bare bands' conductivity masses, averaged over each edge's carriers at 300 K", "program": "Our DFT code and BoltzTraP2 26.3.1", "known_error": "We have no test on magnets or on bands as narrow as its electrons', whose masses depend strongly on the functional, and whose real carriers often hop as small polarons."}, "notes": ["A carrier's mass is the harmonic mean over directions.", "The distance to the next band is the least at one k-point, among the states within 0.1 eV of the edge.", "Real 4f levels, which are left out, can lie within the gap, and then take the place of a band edge.", "Spin–orbit coupling splits a degenerate valence top, and can make the holes' density-of-states mass lighter.", "The moments are held in their order, which a real crystal may have lost at 300 K. Another order, even of nearly the same energy, can halve or double a heavy mass.", "Coordinates of k are in the reciprocal axes of the conventional cell.", "The remaining notes are on the crystal's structure and ground state.", "Nd is calculated as trivalent, with its 4f electrons held in the core, so their moment and levels are left out. Its PAW file is pslibrary's, regenerated with an added f projector that was set by agreement with VASP.", "r²SCAN can choose the wrong magnetic order, or give one to a crystal that really has none."], "caution": "The crystal's structure or ground state is in some doubt; see the notes after the results.", "values": {"electron_mass_mₑ": 3.3, "electron_masses_by_direction_mₑ": {"in the ab plane": 6.5, "along c": 1.6}, "electron_density_of_states_mass_mₑ": 4.3, "effective_density_of_conduction_states_at_300_K_per_cm3": 2.2e+20, "conduction_bottom_at": "near k = (0.33, 0.33, 0.41)", "distance_to_the_next_conduction_band_of_its_spin_eV": 0.0, "hole_mass_mₑ": 2.6, "hole_masses_by_direction_mₑ": {"in the ab plane": 2.8, "along c": 2.4}, "hole_density_of_states_mass_mₑ": 4.3, "effective_density_of_valence_states_at_300_K_per_cm3": 2.2e+20, "valence_top_at": "A", "distance_to_the_next_valence_band_of_its_spin_eV": 0.0}, "structure": {"cell": {"a": 10.009, "c": 6.146}, "sites": [["Nd", "6c", 0.1466, 0.3774, 0], ["Mn", "2a", 0, 0, 0.3016], ["Al", "2b", "1/3", "2/3", 0.4213], ["S", "2b", "1/3", "2/3", 0.783], ["S", "6c", 0.0951, 0.2373, 0.565], ["S", "6c", 0.0981, 0.5776, 0.2735]], "relaxed_in": "r²SCAN", "starting_structure": "a calculated one from the Materials Project"}, "ground_state": {"method": "r²SCAN", "program": "our DFT code", "energy_above_hull_meV_per_atom": 0, "magnetic_order_without_4f_moments": "antiferromagnetic"}, "notes_on_the_results": {"notes": ["The conduction band comes within 0.02 eV of its bottom at a point near k = (0.3, 0.35, 0.41) too.", "Two bands of one spin meet at the valence top.", "The remaining notes are on the crystal's structure and ground state.", "Without a U, the gap in r²SCAN of a compound with moments on an open d shell can be several times too narrow."]}, "run_times": {"this_property": ["Our DFT code, r²SCAN single point with band energies, 6 runs (24 atoms, 96 k-points, spin-polarised): from 34 s (bands at 2 k-points) to 3.0 min (bands at 320 k-points) on 16 vCPUs (AMD EPYC), summing to 10 min.", "BoltzTraP2, band interpolation and Boltzmann transport (24 atoms, 10 bands, 324 irreducible k-points): 4 s on 4 vCPUs (AMD EPYC).", "Together these used 2.8 vCPU-hours."]}}